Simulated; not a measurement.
{"formula": "Pd", "space_group": "Fm-3m", "property": "sound speeds, the Debye temperature, and rough estimates of the thermal conductivity", "method": {"name": "Christoffel's equation for sound, starting from the crystal as relaxed in SCAN", "program": "VASP 6.6.1", "run_in": "SCAN", "by_quantity": ["Debye temperature, longitudinal speed of sound, transverse speed of sound: SCAN, from the elastic constants"], "in_general": "The elastic constants, from strained cells in the ground state's own method, give the speeds and the Debye temperature. Cahill's model gives the conductivity of a glass, and Slack's formula a rough one for the crystal, with no scattering calculated and the anharmonicity guessed from Poisson's ratio. In our test on 51 measured crystals, with r²SCAN's elastic constants, Slack's was typically off by a factor of 2.6, either way. The ground state's own program gives the stresses. Our own scripts fit the elastic constants to them, and apply the published formulas."}, "structure": {"cell": {"a": 3.899}, "sites": [["Pd", "4a", 0, 0, 0]], "relaxed_in": "SCAN", "starting_structure": "a measured one from the Crystallography Open Database"}, "values": {"longitudinal_sound_speed_of_a_polycrystal_in_km/s": 4.79, "shear_sound_speed_of_a_polycrystal_in_km/s": 2.26, "Debye_mean_of_the_sound_speeds_in_km/s": 2.53, "highest_sound_speed_in_any_direction_in_km/s": 4.99, "lowest_sound_speed_in_any_direction_in_km/s": 1.87, "acoustic_impedance_of_a_polycrystal_in_MRayl": 57.1, "Debye_temperature_from_the_elastic_constants_in_K": 306, "least_lattice_thermal_conductivity_at_300_K_by_Cahill's_model_in_W/(m_K)": 0.78, "lattice_thermal_conductivity_at_300_K_by_Slack's_formula_in_W/(m_K)": null}, "notes_on_the_results": {"notes": ["Sound, from the elastic constants by VASP's SCAN: in a polycrystal 4.79 km/s lengthwise and 2.26 in shear, from a bulk modulus of 192 GPa, a shear modulus of 60.8 GPa and a density of 11.93 g/cm³. Its acoustic impedance is 57.1 MRayl.", "The three waves' speeds in km/s are 4.56, 2.56 and 2.56 along a. Over all directions they range from 1.87 to 4.99.", "Debye temperature: 306 K, from a mean speed of 2.53 km/s, which is over the single crystal's directions and weights the slowest waves most.", "Cahill's model gives 0.78 W/(m K) at 300 K for the conductivity that its lattice would have as a glass, which is roughly the least that it could have.", "In SCAN it is a metal, whose electrons carry and scatter heat, so Slack's estimate is left out."]}, "run_times": {"this_calculation": ["The learned potential PET-OMat, finite-difference Hessian to precondition DFT's relaxation, 3 runs (1 atom): 1 s each on 4 vCPUs (AMD EPYC), summing to 3 s.", "VASP, SCAN relaxation in a fixed cell for the elastic constants, 2 runs (1 atom, 30×30×30 k-mesh, spin-polarised, 1 step): 4.6 to 5.4 min each on 32 vCPUs.", "VASP, SCAN relaxation in a fixed cell for the elastic constants (1 atom, 30×30×30 k-mesh, spin-polarised, 1 step): 52 s on 16 vCPUs (AMD EPYC).", "Together these used 5.6 vCPU-hours."]}}